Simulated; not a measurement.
{"formula": "EuZrI6", "space_group": "C2/c", "property": "Mössbauer parameters", "of": {"nucleus": "151Eu"}, "method": {"name": "r²SCAN+rVV10", "program": "dft", "known_error": "In our tests its isomer shifts missed 26 measured ones by 1.3 mm/s on average, of a range of 14."}, "notes": ["The parameters are for atoms at rest. Velocities are for the γ ray of 21.54 keV. The coupling is eQVzz, for the ground level's tabulated quadrupole moment Q of +903 mb (Stone, IAEA, INDC(NDS)-0833, 2021).", "The isomer shift is against EuF₃, from the density at the nucleus by a straight line that is fitted to the measured shifts of 26 sites. It spreads the shifts of Eu(II) about half as widely again as they are measured. For Eu(III) it has held only in oxides and a fluoride. Beside Cl and Br, r²SCAN left that ion partly divalent, and its shift 4 mm/s too low. We haven't compared this nucleus's calculated couplings with measured ones.", "Spin–orbit coupling is left out, which can move the gradients at and beside Eu and I. In our tests it moved some heavy elements' by next to nothing, and Bi's in Bi₂Se₃ by over half.", "The gradients are those of the magnetic state, whose order, uneven filling of the orbitals or slight distortion can give a site a gradient or an asymmetry that the structure's symmetry forbids.", "The remaining notes are on the crystal's structure and ground state.", "r²SCAN can make the volume of a compound of divalent Eu 5% too small.", "r²SCAN puts europium's filled 4f states too high, so the real gap may be much wider than r²SCAN's.", "The ground state's band edges weren't searched for again with spin–orbit coupling, so its gap with that may be too wide. The ground state's two gaps alone don't show whether spin–orbit coupling has inverted the bands.", "With spin–orbit coupling a gap in r²SCAN+rVV10 is usually too narrow, unless the bands are inverted, so it needn't be nearer the real one than the gap without.", "r²SCAN+rVV10 can choose the wrong magnetic order, or give one to a crystal that really has none."], "caution": "The crystal's structure or ground state is in some doubt; see the notes after the results.", "structure": {"cell": {"a": 7.545, "b": 12.975, "c": 13.973, "beta": 100.49}, "sites": [["Eu", "4e", 0, 0.0821, 0.25], ["Zr", "4e", 0, 0.4167, 0.25], ["I", "8f", 0.1212, 0.2653, 0.1251], ["I", "8f", 0.104, 0.4253, 0.627], ["I", "8f", 0.1511, 0.0894, 0.6237]], "relaxed_in": "r²SCAN+rVV10", "starting_structure": "a guess, made by putting other elements into another crystal's structure, and relaxing or resizing it with learned potentials"}, "values": {"sites": {"Eu": {"isomer_shift_mm_per_s": -11.2, "quadrupole_coupling_mm_per_s": 3.22, "Vzz_1e21_V_per_m2": 2.56, "asymmetry": 0.47, "Vzz_axis": "at 59° to its shortest bond (to I)"}}}, "ground_state": {"method": "r²SCAN+rVV10", "program": "dft", "energy_above_hull_meV_per_atom": 1, "magnetic_order": "ferromagnetic", "kind_of_order_is_decided_in_this_method": false}, "notes_on_the_results": {"notes": ["No hyperfine field is given, since in our tests at Eu and Gd its contact part was 3 to 8 times the whole measured field.", "The remaining notes are on the crystal's structure and ground state.", "The magnetic order is undecided, since the lowest states are too close to rank with confidence."]}, "run_times": {"this_property": ["r²SCAN+rVV10 single point with electric field gradients (16 atoms, 60 k-points, spin-polarised): 49 s on 16 vCPUs (AMD EPYC)."]}}